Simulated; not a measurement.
{"formula": "K2SiS4", "space_group": "C2/m", "property": "refractive index and optical absorption", "method": {"name": "r²SCAN+rVV10 by independent particles, moved to HSE06's gap, without excitons, local fields, phonons or spin–orbit coupling", "program": "dft", "known_error": "In our tests on 54 crystals with direct gaps over 1.2 eV, it missed the refractive index measured below the gap by 3% on average, while Abbe numbers were about a quarter too high, and absorption near the edge was often only half the measured."}, "notes": ["Local fields, which are strong in a molecule or a molecular ion, would lower the index most along its bonds, and can halve the birefringence.", "The onsets share the error of HSE06's gap. In our tests on 150 semiconductors to which it gave 1 to 4 eV, HSE06 missed the measured gap by 0.3 eV on average, and was up to about 1 eV too narrow in ionic ones.", "Coordinates of k are in the reciprocal axes of the conventional cell.", "The remaining notes are on the crystal's structure and ground state.", "The gap in r²SCAN+rVV10 is typically 20 to 30% too narrow, by our tests."], "values": {"refractive_index_at_long_wavelengths": 2.0, "electronic_permittivity": 4.0, "refractive_index_at_589_nm": 2.07, "refractive_index_at_589_nm_by_polarisation": {"along b": 1.94, "at 11° from c": 1.97, "at 22° from a": 2.28}, "birefringence_at_long_wavelengths": 0.282, "birefringence_at_589_nm": 0.332, "abbe_number": 19, "onset_of_direct_absorption_at_1_per_μm_eV": 3.95, "onset_above_band_gap_eV": 0.54, "onset_of_direct_absorption_at_10_per_μm_eV": 4.14, "direct_absorption_at_589_nm_per_μm": 0, "efficiency_of_an_ideal_solar_cell_0.5_μm_thick_by_direct_absorption_percent": 0.2}, "structure": {"cell": {"a": 13.649, "b": 6.936, "c": 9.084, "beta": 122.44}, "sites": [["K", "4i", 0.089, 0, 0.3506], ["K", "4i", 0.3413, 0, 0.2079], ["Si", "4i", 0.3383, 0, 0.7856], ["S", "4i", 0.1749, 0, 0.7475], ["S", "4i", 0.3741, 0, 0.5928], ["S", "8j", 0.0879, 0.2522, 0.0401]], "relaxed_in": "r²SCAN+rVV10", "starting_structure": "a guess, made by putting other elements into another crystal's structure, and relaxing or resizing it with learned potentials"}, "ground_state": {"method": "r²SCAN+rVV10", "program": "dft", "energy_above_hull_meV_per_atom": 2, "magnetic_order": "none"}, "notes_on_the_results": {"notes": ["Every transition is moved up by 0.80 eV, which makes the least direct gap 3.48 eV, as in HSE06. The band gap in HSE06 is 3.42 eV, and without phonons nothing is absorbed between the two.", "The transition across r²SCAN+rVV10's least direct gap, at the zone-boundary point k = (1, 0, −0.5), is forbidden or nearly so: its Kane energy 2|p|²/m is under 0.01 eV. The first transition at that point whose mean Kane energy is 1 eV or more lies 1.30 eV higher.", "Direct absorption that is under 1 per μm, but can still matter in a thick piece, begins at the least direct gap of 3.48 eV.", "Some polarisation reaches 1 per μm at 3.79 eV, and at 4.07 eV all of them do, a spread of 0.29 eV. The first polarisation lies along b and the last at 6° from c, 90° apart. In between, the strongest absorption falls back to 1.4 per μm, at 3.95 eV.", "Up to 10 eV, the mean ε₂, smoothed by 0.1 eV, has peaks of 4.0 at 4.8 eV, 5.2 at 6.5 eV, 6.6 at 8.5 eV and 6.9 at 9.3 eV."]}, "run_times": {"this_property": ["HSE06 single point with band energies (14 atoms, 30 k-points, bands at 4 k-points): 16 s on 16 vCPUs (Intel Xeon).", "r²SCAN+rVV10 single point with independent-particle optics (14 atoms, 48 k-points, 112 bands, k·p interpolation between the k-points): 63 s on 4 vCPUs (Intel Xeon).", "r²SCAN+rVV10 single point with independent-particle optics (14 atoms, 48 k-points, 1 k-point for the optics, 29 empty bands): 40 s on 4 vCPUs (Intel Xeon).", "Together these used 11 vCPU-minutes."]}}